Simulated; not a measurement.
{"material": "amorphous Ge₂₂Sb₁₂Se₆₆", "family": "selector and phase-change alloys", "design": {"base": "Se", "second": "Sb", "second_percent": 12, "third": "Ge", "third_percent": 22, "fourth": null, "fourth_percent": 0}, "nominal_atomic_percent": {"Ge": 22.0, "Sb": 12.0, "Se": 66.0}, "method": "One cell of this glass, which learned potentials quenched from the melt and DFT then relaxed. One cell's values scatter about the glass's. The melts were cooled under a load, which was chosen to bring six trial glasses near their measured densities. So fast a quench leaves more disorder than a real glass has, and the composition may really crystallise or unmix. VASP then calculated the cells in r²SCAN+rVV10 at one k-point, without spin. A cell counts as relaxed if no force is over 0.15 eV/Å. A learned potential proposes how the ions follow a strain or a field, and directions in which it slides are pinned. That can leave one cell's modulus a fifth too high. The moduli are Voigt's averages, an upper bound. Neighbours are counted within 0.4 Å of the sum of their covalent radii but not across four-membered rings, and their means are over the atoms. The mean bond length averages each kind of bond's median. The formation energy is from the elements' crystals and molecules, whose runs had their own cutoff and k-meshes, with no correction. The electrons' responses are plain r²SCAN's. The spectrum is of independent electrons on a finer mesh, with the empty bands raised by HSE06's shift. Tauc's line is fitted where α is 100,000 to 400,000 per cm. The index is at 1550 nm, from that spectrum alone. The index leaves out the defects' absorption, below the Tauc gap or under 0.25 eV in r²SCAN. A nearly gapless cell's index can be a fifth from the others'.", "check_against_measurements": {"summary": "Against measurements on chalcogenide films and glasses, this method's mean error, and its root-mean-square error in a change, were: density 3% low and 4% (32 cases, and 1 with no value); Young's modulus 14% low and 20% (32 cases); index 7% high and 11% (18 cases); dielectric constant κ 4% high and 24% (8 cases, and 2 with no value); Tauc gap 22% low and 29% (27 cases). Over amorphous materials of all sorts, they were 1% high and 2% for 50 bond lengths, and 1% high and 13% for 53 coordination numbers. Between like materials the Tauc gap did no better than predicting no change. There were too few cases to judge dielectric constant κ. No formation energy or thermal conductivity was compared.", "properties": {"density": {"bar": "met", "least_change_taken_as_resolved": "10%"}, "Young's modulus": {"bar": "missed, with an error in a change of 20%, against a bar of 13% and 44% for predicting no change", "least_change_taken_as_resolved": "22%"}, "refractive index": {"bar": "missed, with an error in a change of 11%, against a bar of 3.5% and 22% for predicting no change", "least_change_taken_as_resolved": "13%"}, "mean bond length": {"bar": "missed, with an error in a change of 2.7% among films, against a bar of 2% and 22% for predicting no change", "least_change_taken_as_resolved": "4%"}, "mean coordination number": {"bar": "missed, with an error in a change of 13% (15% among films), against a bar of 10% and 69% for predicting no change", "least_change_taken_as_resolved": "17%"}}, "failed": {"Tauc gap, between like materials": "an error in a change of 29%, against a bar of 9% and 24% for predicting no change"}}, "atoms_in_the_cell": {"Ge": 22, "Sb": 12, "Se": 66}, "density_g_per_cm3": 4.43, "youngs_modulus_gpa": 15.561, "mean_coordination": 2.58, "mean_bond_length_angstrom": 2.45, "formation_energy_ev_per_atom": -0.199, "static_dielectric_constant": 10.303, "refractive_index": 2.59, "tauc_gap_ev": 1.74, "bulk_modulus_gpa": 12.193, "shear_modulus_gpa": 6.044, "electronic_dielectric_constant": 6.575, "hse06_gap_between_levels_at_gamma_ev": 1.902, "failures": [], "structure_from_the_learned_potential": {"cubic_cell_side_angstrom": 14.538, "positions_angstrom": {"Ge": [[6.227, 14.046, 9.78], [9.022, 4.805, 2.25], [7.107, 12.517, 6.444], [12.391, 1.269, 6.364], [10.251, 7.556, 12.438], [0.527, 2.606, 4.42], [4.12, 4.095, 10.91], [5.354, 11.967, 4.017], [5.037, 7.53, 11.155], [3.22, 0.387, 3.231], [10.406, 11.562, 5.167], [1.772, 8.427, 5.536], [5.101, 10.961, 1.712], [11.024, 1.436, 9.711], [6.063, 14.343, 0.608], [11.665, 5.523, 14.28], [13.876, 10.741, 12.976], [5.158, 10.492, 10.029], [8.007, 5.916, 6.817], [14.216, 7.29, 8.354], [2.968, 1.296, 10.562], [10.214, 11.379, 14.358]], "Sb": [[0.28, 7.321, 0.096], [4.594, 3.268, 1.673], [14.141, 10.767, 4.277], [12.116, 14.052, 12.267], [8.876, 8.576, 9.413], [4.007, 5.408, 5.054], [11.741, 5.522, 9.54], [8.581, 1.967, 14.32], [1.704, 9.621, 10.471], [1.524, 0.283, 7.393], [10.091, 7.951, 4.399], [3.354, 8.133, 1.835]], "Se": [[1.202, 4.594, 3.207], [1.637, 6.747, 7.166], [6.353, 1.16, 13.231], [5.897, 4.877, 6.86], [11.642, 11.094, 12.278], [6.504, 12.07, 0.14], [2.022, 3.625, 1.26], [14.128, 9.588, 8.907], [4.5, 2.191, 4.037], [0.867, 0.639, 3.175], [5.841, 8.744, 1.396], [11.273, 4.233, 1.669], [3.346, 13.072, 4.644], [0.137, 8.239, 3.8], [14.333, 5.727, 10.114], [10.193, 0.468, 5.994], [3.691, 14.526, 0.941], [8.117, 8.162, 6.116], [2.751, 2.837, 12.375], [7.552, 4.342, 0.49], [10.154, 5.159, 12.442], [14.093, 11.755, 0.572], [7.747, 1.176, 10.652], [5.185, 5.556, 2.761], [7.098, 11.87, 10.239], [11.272, 7.868, 0.005], [0.947, 11.828, 11.621], [1.533, 10.701, 6.055], [8.918, 2.092, 8.797], [4.249, 13.911, 11.111], [11.526, 2.162, 11.878], [13.78, 13.888, 6.613], [8.523, 3.423, 4.137], [6.002, 14.39, 7.461], [12.044, 11.15, 1.578], [8.541, 7.076, 2.525], [2.781, 10.722, 1.39], [5.683, 10.668, 5.992], [12.703, 2.653, 4.47], [6.403, 4.307, 11.474], [3.191, 6.224, 10.438], [12.239, 10.346, 6.049], [11.206, 13.641, 9.852], [0.796, 0.77, 9.848], [10.157, 13.839, 13.942], [11.458, 8.06, 10.439], [3.266, 11.085, 8.802], [1.439, 2.781, 6.585], [4.059, 8.065, 5.015], [8.417, 8.939, 12.014], [9.748, 4.627, 5.739], [2.764, 7.057, 14.023], [10.879, 13.676, 4.155], [7.253, 13.378, 4.246], [5.972, 8.406, 9.08], [13.922, 5.019, 13.766], [6.251, 6.271, 12.739], [4.153, 2.663, 9.016], [9.352, 10.292, 3.461], [4.534, 9.611, 12.179], [12.222, 6.662, 7.224], [14.191, 8.443, 12.396], [8.639, 5.961, 9.155], [7.715, 0.844, 1.977], [9.214, 11.786, 7.245], [12.582, 2.59, 8.316]]}}, "structure_relaxed_by_dft": {"cubic_cell_side_angstrom": 14.581, "positions_angstrom": {"Ge": [[6.281, 14.159, 9.842], [9.053, 4.807, 2.179], [7.141, 12.629, 6.514], [12.451, 1.267, 6.372], [10.225, 7.506, 12.379], [0.577, 2.665, 4.459], [4.172, 4.105, 10.949], [5.325, 12.01, 4.116], [5.061, 7.558, 11.126], [3.263, 0.446, 3.284], [10.41, 11.617, 5.171], [1.793, 8.514, 5.547], [5.066, 10.956, 1.844], [11.135, 1.388, 9.803], [6.139, 14.384, 0.683], [11.672, 5.464, 14.227], [13.888, 10.655, 13.024], [5.142, 10.569, 10.054], [7.973, 5.913, 6.779], [14.219, 7.336, 8.324], [2.979, 1.307, 10.594], [10.25, 11.475, 14.462]], "Sb": [[0.254, 7.287, 0.048], [4.633, 3.326, 1.705], [14.205, 10.889, 4.308], [12.264, 14.071, 12.408], [8.918, 8.561, 9.335], [4.026, 5.477, 5.072], [11.751, 5.505, 9.46], [8.635, 2.0, 14.324], [1.692, 9.62, 10.465], [1.53, 0.249, 7.424], [10.034, 7.996, 4.42], [3.308, 8.075, 1.864]], "Se": [[1.204, 4.692, 3.269], [1.615, 6.81, 7.162], [6.388, 1.105, 13.308], [5.89, 4.832, 6.841], [11.659, 11.119, 12.376], [6.504, 12.078, 0.296], [2.048, 3.768, 1.313], [14.131, 9.621, 8.941], [4.524, 2.265, 4.088], [0.908, 0.738, 3.157], [5.813, 8.744, 1.535], [11.25, 4.106, 1.543], [3.303, 13.163, 4.681], [0.17, 8.362, 3.796], [14.334, 5.719, 10.041], [10.24, 0.521, 5.926], [3.768, 0.031, 1.008], [7.92, 8.12, 5.978], [2.758, 2.864, 12.403], [7.538, 4.357, 0.441], [10.141, 5.112, 12.392], [14.147, 11.44, 0.657], [7.82, 1.215, 10.746], [5.309, 5.581, 2.832], [7.096, 11.94, 10.231], [11.252, 7.807, 14.487], [0.918, 11.784, 11.684], [1.502, 10.766, 6.13], [9.039, 2.097, 8.903], [4.277, 13.973, 11.133], [11.752, 2.14, 11.934], [13.835, 13.915, 6.595], [8.54, 3.457, 4.092], [6.119, 14.55, 7.518], [12.033, 10.954, 1.624], [8.693, 7.105, 2.401], [2.753, 10.696, 1.545], [5.681, 10.791, 6.148], [12.795, 2.717, 4.533], [6.447, 4.315, 11.579], [3.252, 6.208, 10.374], [12.258, 10.393, 6.022], [11.249, 13.639, 10.03], [0.799, 0.823, 9.87], [10.398, 13.979, 14.195], [11.443, 8.025, 10.392], [3.235, 11.171, 8.849], [1.502, 2.754, 6.629], [4.086, 8.149, 5.013], [8.421, 8.93, 11.912], [9.743, 4.646, 5.724], [2.755, 7.14, 14.016], [10.875, 13.723, 4.12], [7.215, 13.456, 4.288], [5.962, 8.492, 9.071], [13.935, 4.97, 13.739], [6.258, 6.33, 12.75], [4.209, 2.655, 9.059], [9.267, 10.344, 3.516], [4.518, 9.62, 12.187], [12.226, 6.715, 7.171], [14.201, 8.375, 12.377], [8.588, 5.958, 9.115], [7.819, 0.883, 1.979], [9.267, 11.883, 7.271], [12.648, 2.554, 8.35]]}}, "run_times": ["melt and quench on a learned NEP in LAMMPS, and an anneal on PET-MAD-S 1.6, 6 runs (100 atoms): 985 to 1,060 s each on 4 vCPUs (AMD EPYC).", "r²SCAN+rVV10 relaxation in VASP, 6 runs (100 atoms): 434 to 965 s each on 16 vCPUs (AMD EPYC).", "r²SCAN response to a field in VASP, 3 runs (100 atoms): 1,310 to 2,945 s each on 16 vCPUs (AMD EPYC, Intel Xeon).", "r²SCAN+rVV10 force constants in VASP, 3 runs (100 atoms): 509 to 979 s each on 16 vCPUs (AMD EPYC).", "r²SCAN+rVV10 elastic constants in VASP, 5 runs (100 atoms): 884 to 2,515 s each on 16 vCPUs (AMD EPYC, Intel Xeon).", "HSE06 levels in VASP, 4 runs (100 atoms): 194 to 315 s each on 16 vCPUs (AMD EPYC).", "r²SCAN optical spectrum in VASP, 4 runs (100 atoms): 426 to 662 s each on 16 vCPUs (AMD EPYC, Intel Xeon).", "r²SCAN+rVV10 elastic constants in VASP, with no result: 1,836 s on 16 vCPUs (AMD EPYC).", "r²SCAN response to a field in VASP, with no result: 8,294 s on 16 vCPUs (AMD EPYC)."]}